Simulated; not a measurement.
{"formula": "MgIn2S4", "space_group": "Fd-3m", "property": "point defect", "of": {"defect": "Al on Mg's site"}, "method": {"name": "HSE06 supercell at one k-point, with the atoms held where r²SCAN left them after a search in PBEsol, and corrected for its size", "program": "VASP 6.6.1, with our DFT code for the band gap and the permittivities, and pydefect 0.10.1 for the correction"}, "notes": ["Charges from +1 to −1 were calculated, in a supercell of 56 atoms whose images lie 10.8 Å apart. There, at one mean-value k-point, away from Γ, VASP relaxed eleven defect structures with PBEsol, and then, with r²SCAN, the best at each charge that the defect held. A relaxation stops, often at its first step in the second functional, once it is predicted to gain under 4 meV more in the first or 8 meV in the second, and that gain is counted. One that runs out of steps may have up to 50 meV left. The size correction (after Kumagai and Oba) uses a static permittivity of 11.4.", "Only the nearest neighbours are listed, so longer bonds may be left out.", "The remaining notes are on the crystal's structure and ground state.", "The gap in r²SCAN is typically 20 to 30% too narrow, by our tests."], "caution": "Some of these results are doubtful; see the notes after them.", "values": {"host_band_gap_eV": 2.75, "stable_charges": [1, 0], "transition_levels": [{"charges": "+1/0", "above_valence_band_eV": 2.7, "below_conduction_band_eV": 0.05, "kind": "shallow donor"}]}, "structure": {"origin_choice": 2, "cell": {"a": 10.8}, "sites": [["Mg", "8a", 0.125, 0.125, 0.125], ["In", "16d", 0.5, 0.5, 0.5], ["S", "32e", 0.257, 0.257, 0.257]], "relaxed_in": "r²SCAN", "starting_structure": "a calculated one from the Materials Project"}, "ground_state": {"method": "r²SCAN", "program": "our DFT code", "energy_above_hull_meV_per_atom": 0, "magnetic_order": "none"}, "notes_on_the_results": {"notes": ["VASP then ran HSE06 on two of the defect's structures and on the perfect cell, with the atoms held. Those are the states that were stable in r²SCAN or might become so, and the hybrid hasn't tested any other charge. The valence-band top is the perfect cell's highest level, moved by r²SCAN's step from its k-point to the true top, and the gap of 2.7 eV is HSE06's by our DFT code.", "As the Fermi level rises through the gap, the defect's charge goes from +1 to 0. (+1/0) is shallow: no deeper state of its electron was found, and a hydrogen-like model with a calculated band mass of 0.44 free-electron masses binds it by roughly 0.046 eV. No negative state was found to be stable in the gap.", "Counting from the valence-band top, the study from r²SCAN's energies, in the same gap, has (+1/0) shallow, about 0.046 eV from the conduction-band bottom by a hydrogen-like model.", "At a charge of +1, it has 4 S at 2.32 Å, where Mg had 4 S at 2.47 Å.", "In HSE06 some of the charge is in a band at a charge of 0, so that state is left out.", "These further numbers aren't settled. A state at a charge of 0 isn't counted, since some of the charge is in a band. If it is counted, then by HSE06's own states, at +1 and 0, (+1/0) lies 0.21 eV inside the conduction band. The energy of so spread an electron depends on the cell. At its one k-point, the perfect crystal's lowest empty level lies 0.48 eV above the conduction-band bottom, and the electron gains up to 0.10 eV by exchange with itself.", "A shallow level's depth isn't the hybrid's own, since the model takes its mass and permittivity from the study in r²SCAN. HSE06 often makes so wide a gap too narrow, by a few tenths of an eV or, in the widest, by over 2 eV, so levels may lie further from one edge or both than is given, and one just inside the true gap may be missed.", "The remaining notes are on the crystal's structure and ground state.", "Only estimates put some other structures of this formula higher, so one may still be lower. They rest partly on a stored DFT result in our DFT code's r²SCAN+rVV10, shifted by a fit to the scale of our DFT code's r²SCAN, and partly on a structure that a learned potential relaxed, and DFT didn't."], "on_the_method": {"known_error": "Twenty donors' levels were 0.13 eV from measured ones on average, but the eight deeper than 0.1 eV were 0.3 off and the worst 1.2."}}, "run_times": {"this_property": ["Our DFT code, r²SCAN single point (14 atoms, 3×3×3 k-mesh): 3 s on 4 vCPUs (Intel Xeon 6975P-C).", "Our DFT code, HSE06 single point with band energies (14 atoms, 3×3×3 k-mesh, bands at 1 k-point): 76 s on 16 vCPUs (AMD EPYC).", "Our DFT code, r²SCAN single point with band energies (14 atoms, 4×4×4 k-mesh, bands at 4 k-points): 6 s on 4 vCPUs (AMD EPYC).", "Our DFT code, r²SCAN DFPT Γ-point phonons, permittivity and Born charges with their ground state (14 atoms, 4×4×4 k-mesh, further k-points of its own for the field's response): 32 s on 16 vCPUs (AMD EPYC).", "pydefect, finite-size charge corrections, 12 runs: 2 to 3 s each on 4 vCPUs, summing to 27 s.", "Its runs, timed or not, include those on the perfect crystal, and the semilocal search for the defect's structures."]}}